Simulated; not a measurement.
{"formula": "Zr6O", "space_group": "P-31m", "property": "Raman spectrum", "method": {"name": "harmonic modes at Γ, from force constants by perturbation theory in r²SCAN", "program": "The DFT code, with our own scripts for the modes and their symmetries", "known_error": "In our tests on 8 metals, half of 23 measured Raman lines were met within 2.1%, but three were 13 to 15% off."}, "notes": ["Only a few kinds of bond are examined in naming a mode's motion, so it may also stretch others.", "The lines' areas aren't calculated.", "The k-points can move a metal's low modes far: in our tests a denser mesh raised one by half in one metal, and made a large imaginary one real in another."], "caution": "Some of these results are doubtful; see the notes after them.", "values": {"lines_allowed_by_symmetry": 5, "strongest_line_cm-1": null, "strongest_line_percent_of_area": null, "strongest_line_efficiency_1e-9_per_cm_per_sr": null, "total_efficiency_1e-9_per_cm_per_sr": null, "lines": [{"frequency_cm-1": 98, "symmetry": "Eg", "kinetic_energy_and_motion": "Zr 100%; turns Zr₆O groups"}, {"frequency_cm-1": 148, "symmetry": "Eg", "kinetic_energy_and_motion": "Zr 100%; bends Zr₆O groups"}, {"frequency_cm-1": 176, "symmetry": "Eg", "kinetic_energy_and_motion": "Zr 100%; stretches Zr–O antisymmetrically"}, {"frequency_cm-1": 179, "symmetry": "A1g", "kinetic_energy_and_motion": "Zr 100%; bends Zr₆O groups"}, {"frequency_cm-1": 245, "symmetry": "A1g", "kinetic_energy_and_motion": "Zr 100%; stretches Zr–O symmetrically"}], "optical_modes_by_where_symmetry_allows_them": {"Raman": "2A1g + 3Eg", "infrared": "2A2u + 3Eu", "neither Raman nor infrared": "A1u + A2g"}}, "structure": {"cell": {"a": 5.649, "c": 5.183}, "sites": [["Zr", "6k", 0.3303, 0, 0.2535], ["O", "1a", 0, 0, 0]], "relaxed_in": "r²SCAN", "starting_structure": "a calculated one, made by putting other elements into a structure from the Materials Project or the Crystallography Open Database and relaxing it with the learned potential PET-OMat"}, "ground_state": {"method": "r²SCAN", "program": "dft", "energy_above_hull_meV_per_atom": 15, "magnetic_order": "none"}, "notes_on_the_results": {"notes": ["In r²SCAN the crystal has no gap, so any laser would be in resonance.", "A separate calculation of its harmonic spectrum, by frozen waves, found no imaginary mode at its own wavevectors.", "The remaining notes are on the crystal's structure and ground state.", "The crystal lies 15 meV per atom above another structure of this formula, one built by analogy with a form of Ti₆O, in space group P-31c."]}, "run_times": {"this_property": ["r²SCAN DFPT Γ-point phonons with their ground state (7 atoms, 768 k-points): 6.0 min on 16 vCPUs (AMD EPYC)."]}}